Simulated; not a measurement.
{"formula": "ZnCl2", "space_group": "P2_1/c", "property": "spin–orbit splittings at the band edges", "method": {"name": "r²SCAN with spin–orbit coupling", "program": "dft", "known_error": "In our tests on 11 semiconductors with no atom heavier than tellurium, r²SCAN's split-off energies were typically 5% under the measured ones (in Carrier and Wei, arXiv:cond-mat/0403409), while its gaps are usually too narrow, and its spin splittings have had only one test against measurement (Sakano et al., arXiv:1205.3005)."}, "notes": ["The bands, and so the gap, were made self-consistent with spin–orbit coupling, with no atom moved.", "The crystal has an inversion, which with time reversal keeps every level twofold, so no band's spins are split.", "The remaining notes are on the crystal's structure and ground state.", "The gap of a halide in r²SCAN+rVV10 is typically 25 to 35% too narrow, by our tests."], "caution": "Some of these results are doubtful; see the notes after them.", "values": {"r²SCAN_gap_without_the_coupling_eV": 4.66, "r²SCAN_gap_with_the_coupling_eV": 4.64, "valence_top_at": "Γ", "conduction_bottom_at": "Γ", "valence_spin_splitting_meV": 0, "valence_spin_splitting_coefficient_α_eV_Å": 0, "conduction_spin_splitting_meV": 0, "conduction_spin_splitting_coefficient_α_eV_Å": 0}, "structure": {"cell": {"a": 6.449, "b": 11.085, "c": 13.63, "beta": 117.97}, "sites": [["Zn", "4e", 0.142, -0.0007, 0.311], ["Zn", "4e", 0.2668, 0.6736, 0.4321], ["Zn", "4e", 0.3554, 0.6639, 0.1855], ["Cl", "4e", 0.0247, 0.6638, 0.8733], ["Cl", "4e", 0.0377, 0.1667, 0.3744], ["Cl", "4e", 0.0454, 0.5026, 0.3774], ["Cl", "4e", 0.4551, 0.6688, 0.6211], ["Cl", "4e", 0.4564, 0.1697, 0.1258], ["Cl", "4e", 0.4638, 0.0036, 0.6246]], "relaxed_in": "r²SCAN+rVV10", "starting_structure": "a calculated one from the Materials Project"}, "ground_state": {"method": "r²SCAN+rVV10", "program": "dft", "energy_above_hull_meV_per_atom": 0, "magnetic_order": "none"}, "notes_on_the_results": {"notes": ["Without the coupling, the valence edge at Γ has three levels within 20 meV. With it, the second pair of levels there lies 11 meV lower than the first, and the third 101 meV lower. The closest fit to one threefold level has a split-off energy of 94 meV. That doesn't count as a value, since without the coupling another level lies only 123 meV beyond them, and may be among those pairs.", "Without the coupling, the conduction edge isn't a threefold level that lies clear of the other bands, so it gets no split-off energy."]}, "run_times": {"this_property": ["r²SCAN single point (36 atoms, 12 k-points): 33 s on 4 vCPUs (Intel Xeon).", "r²SCAN single point (36 atoms, 54 k-points): 26 s on 16 vCPUs (Intel Xeon).", "r²SCAN single point with band energies, 2 runs (36 atoms, 12 k-points): 18 s (bands at 5 k-points) and 68 s (bands at 46 k-points) on 16 vCPUs (Intel Xeon).", "r²SCAN+SOC single point with band energies (36 atoms, 12 k-points, with a search for the band edges over many further k-points): 60 s on 16 vCPUs (Intel Xeon).", "Together these used 48 vCPU-minutes."]}}